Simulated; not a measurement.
{"material": "amorphous Ge₁₀Se₉₀", "family": "selector and phase-change alloys", "design": {"base": "Se", "second": "Ge", "second_percent": 10, "third": null, "third_percent": 0, "fourth": null, "fourth_percent": 0}, "nominal_atomic_percent": {"Ge": 10.0, "Se": 90.0}, "method": "One cell of this glass, which learned potentials quenched from the melt and DFT then relaxed. One cell's values scatter about the glass's. The melts were cooled under a load, which was chosen to bring six trial glasses near their measured densities. So fast a quench leaves more disorder than a real glass has, and the composition may really crystallise or unmix. VASP then calculated the cells in r²SCAN+rVV10 at one k-point, without spin. A cell counts as relaxed if no force is over 0.15 eV/Å. A learned potential proposes how the ions follow a strain or a field, and directions in which it slides are pinned. That can leave one cell's modulus a fifth too high. The moduli are Voigt's averages, an upper bound. Neighbours are counted within 0.4 Å of the sum of their covalent radii but not across four-membered rings, and their means are over the atoms. The mean bond length averages each kind of bond's median. The formation energy is from the elements' crystals and molecules, whose runs had their own cutoff and k-meshes, with no correction. The electrons' responses are plain r²SCAN's. The spectrum is of independent electrons on a finer mesh, with the empty bands raised by HSE06's shift. Tauc's line is fitted where α is 100,000 to 400,000 per cm. The index is at 1550 nm, from that spectrum alone. The index leaves out the defects' absorption, below the Tauc gap or under 0.25 eV in r²SCAN. A nearly gapless cell's index can be a fifth from the others'.", "check_against_measurements": {"summary": "Against measurements on chalcogenide films and glasses, this method's mean error, and its root-mean-square error in a change, were: density 3% low and 4% (32 cases, and 1 with no value); Young's modulus 14% low and 20% (32 cases); index 7% high and 11% (18 cases); dielectric constant κ 4% high and 24% (8 cases, and 2 with no value); Tauc gap 22% low and 29% (27 cases). Over amorphous materials of all sorts, they were 1% high and 2% for 50 bond lengths, and 1% high and 13% for 53 coordination numbers. Between like materials the Tauc gap did no better than predicting no change. There were too few cases to judge dielectric constant κ. No formation energy or thermal conductivity was compared.", "properties": {"density": {"bar": "met", "least_change_taken_as_resolved": "10%"}, "Young's modulus": {"bar": "missed, with an error in a change of 20%, against a bar of 13% and 44% for predicting no change", "least_change_taken_as_resolved": "22%"}, "refractive index": {"bar": "missed, with an error in a change of 11%, against a bar of 3.5% and 22% for predicting no change", "least_change_taken_as_resolved": "13%"}, "mean bond length": {"bar": "missed, with an error in a change of 2.7% among films, against a bar of 2% and 22% for predicting no change", "least_change_taken_as_resolved": "4%"}, "mean coordination number": {"bar": "missed, with an error in a change of 13% (15% among films), against a bar of 10% and 69% for predicting no change", "least_change_taken_as_resolved": "17%"}}, "failed": {"Tauc gap, between like materials": "an error in a change of 29%, against a bar of 9% and 24% for predicting no change"}}, "atoms_in_the_cell": {"Ge": 10, "Se": 90}, "density_g_per_cm3": 4.207, "youngs_modulus_gpa": 10.878, "mean_coordination": 2.2, "mean_bond_length_angstrom": 2.363, "formation_energy_ev_per_atom": -0.01, "static_dielectric_constant": 7.509, "refractive_index": 2.539, "tauc_gap_ev": 1.541, "bulk_modulus_gpa": 9.968, "shear_modulus_gpa": 4.126, "electronic_dielectric_constant": 6.435, "hse06_gap_between_levels_at_gamma_ev": 1.868, "failures": [], "structure_from_the_learned_potential": {"cubic_cell_side_angstrom": 14.584, "positions_angstrom": {"Ge": [[0.22, 13.228, 10.305], [0.311, 3.949, 6.407], [2.776, 14.023, 11.835], [13.972, 12.862, 6.345], [10.217, 2.955, 10.997], [7.519, 1.708, 1.896], [5.058, 0.86, 14.176], [10.533, 0.062, 11.904], [10.878, 14.412, 5.93], [3.561, 5.206, 6.102]], "Se": [[1.837, 11.03, 1.246], [14.269, 9.589, 9.218], [0.901, 8.928, 1.641], [9.438, 4.911, 1.101], [3.996, 3.688, 9.434], [6.248, 10.564, 1.887], [10.292, 8.804, 4.91], [2.62, 11.541, 6.897], [8.626, 13.3, 11.382], [6.313, 4.228, 4.255], [0.169, 14.201, 8.134], [14.54, 1.711, 14.53], [7.995, 5.552, 12.291], [8.158, 3.448, 9.905], [4.752, 0.043, 10.7], [9.268, 13.291, 4.551], [3.315, 8.682, 9.348], [5.092, 3.857, 7.403], [8.702, 6.627, 14.24], [12.039, 10.044, 1.016], [0.182, 12.22, 0.108], [12.962, 0.621, 1.213], [9.314, 8.432, 2.824], [4.538, 10.995, 3.489], [4.516, 2.745, 0.945], [11.425, 4.996, 11.093], [3.518, 6.327, 2.17], [12.496, 8.066, 4.86], [4.603, 7.24, 5.501], [8.401, 9.789, 12.608], [13.717, 3.119, 8.273], [12.177, 11.399, 6.807], [1.948, 4.445, 14.103], [11.985, 5.872, 5.698], [10.194, 2.041, 6.426], [14.002, 13.294, 2.113], [7.685, 1.265, 9.192], [5.287, 9.07, 0.402], [2.004, 7.584, 10.97], [9.876, 1.63, 2.207], [6.148, 12.008, 8.613], [0.215, 4.507, 9.917], [6.903, 14.374, 0.65], [13.384, 4.38, 4.603], [13.062, 0.033, 4.985], [11.769, 4.617, 0.689], [10.527, 8.983, 11.907], [5.324, 1.878, 12.036], [3.434, 13.724, 7.044], [5.618, 11.284, 10.806], [11.013, 13.104, 7.92], [12.798, 12.093, 11.04], [1.519, 5.844, 7.156], [8.644, 5.558, 6.927], [12.275, 13.393, 12.927], [2.175, 11.976, 10.841], [3.285, 13.885, 14.156], [9.647, 7.783, 10.079], [1.076, 11.706, 5.133], [1.805, 2.318, 5.555], [8.645, 11.942, 13.341], [7.287, 9.173, 6.563], [8.381, 5.308, 4.618], [9.963, 1.998, 13.162], [5.392, 9.005, 10.425], [10.862, 8.638, 8.293], [5.641, 6.975, 1.451], [7.962, 1.478, 6.872], [2.974, 7.82, 3.886], [6.509, 1.884, 4.06], [0.24, 9.133, 11.434], [13.029, 7.749, 8.504], [0.981, 3.399, 1.352], [2.906, 3.896, 4.182], [7.026, 7.094, 7.677], [6.722, 3.55, 0.639], [1.72, 8.134, 14.102], [0.508, 6.232, 13.498], [4.61, 13.326, 3.628], [0.788, 0.68, 11.405], [4.622, 5.701, 10.571], [5.421, 13.605, 5.808], [9.75, 10.399, 1.654], [10.028, 13.879, 2.431], [12.089, 7.984, 0.031], [13.45, 3.913, 11.696], [12.646, 6.432, 1.82], [5.616, 5.207, 12.604], [8.085, 10.845, 8.0], [11.341, 1.125, 9.939]]}}, "structure_relaxed_by_dft": {"cubic_cell_side_angstrom": 14.569, "positions_angstrom": {"Ge": [[0.173, 13.384, 10.497], [0.144, 3.786, 6.398], [2.705, 14.127, 12.115], [13.792, 12.647, 6.806], [10.018, 3.125, 11.162], [7.589, 1.742, 1.951], [5.018, 1.027, 14.376], [10.434, 0.231, 12.091], [10.618, 14.072, 6.069], [3.445, 4.973, 6.152]], "Se": [[2.087, 11.071, 0.828], [14.077, 8.765, 7.867], [1.258, 8.932, 1.153], [9.54, 5.032, 1.234], [3.884, 3.655, 9.619], [6.366, 10.198, 2.415], [11.427, 9.265, 5.001], [2.611, 11.459, 7.125], [8.58, 13.378, 11.52], [6.172, 4.135, 4.298], [0.196, 14.218, 8.275], [14.33, 2.015, 0.02], [7.787, 5.919, 12.482], [7.947, 3.578, 10.058], [4.725, 0.043, 10.983], [9.004, 13.099, 4.575], [3.927, 8.659, 8.826], [4.971, 3.742, 7.568], [8.723, 6.791, 14.413], [12.255, 9.901, 0.705], [0.286, 12.292, 14.487], [13.188, 0.704, 1.548], [9.836, 8.751, 3.357], [4.465, 10.787, 3.693], [4.604, 2.987, 1.08], [11.229, 5.174, 11.247], [3.47, 6.168, 2.026], [13.248, 7.836, 4.657], [4.475, 7.004, 5.443], [8.426, 9.865, 12.843], [13.414, 3.166, 8.264], [12.122, 11.294, 7.86], [2.052, 4.448, 13.623], [11.996, 5.815, 5.091], [10.106, 1.805, 6.392], [14.43, 13.341, 2.039], [7.559, 1.401, 9.285], [5.472, 9.037, 0.589], [2.127, 7.966, 10.21], [9.925, 1.541, 2.366], [6.278, 11.955, 8.277], [0.007, 4.537, 9.879], [6.845, 14.392, 0.771], [13.405, 4.124, 4.405], [12.783, 13.982, 5.112], [11.753, 4.522, 0.542], [10.467, 9.284, 11.81], [5.278, 1.96, 12.21], [3.357, 13.682, 7.095], [5.879, 11.361, 10.528], [10.649, 13.118, 8.249], [12.669, 12.348, 11.198], [1.392, 5.68, 7.111], [8.677, 5.515, 6.791], [12.214, 13.598, 13.135], [2.033, 12.038, 11.199], [3.09, 14.229, 14.462], [9.371, 7.937, 10.192], [0.872, 11.456, 5.539], [1.675, 2.081, 5.721], [8.522, 12.097, 13.509], [7.215, 8.975, 6.356], [8.233, 5.266, 4.515], [9.737, 2.142, 13.327], [5.707, 9.037, 10.297], [10.484, 8.353, 8.197], [5.648, 6.834, 1.392], [7.843, 1.567, 6.955], [2.896, 7.588, 3.79], [6.518, 1.82, 4.093], [0.389, 9.526, 9.941], [12.516, 7.152, 8.482], [1.222, 3.647, 1.079], [2.85, 3.552, 4.302], [7.011, 6.97, 7.593], [6.878, 3.649, 0.73], [2.022, 8.203, 13.549], [0.728, 6.354, 13.003], [4.344, 13.122, 3.623], [0.789, 0.861, 11.515], [4.493, 5.748, 10.66], [5.265, 13.66, 5.705], [10.099, 10.293, 1.618], [10.011, 13.76, 2.552], [12.294, 7.866, 14.179], [13.272, 4.078, 11.752], [12.954, 6.325, 1.354], [5.342, 5.581, 12.796], [8.177, 10.754, 7.582], [11.181, 1.329, 10.122]]}}, "run_times": ["melt and quench on a learned NEP in LAMMPS, and an anneal on PET-MAD-S 1.6, 6 runs (100 atoms): 751 to 1,161 s each on 4 vCPUs (AMD EPYC, Intel Xeon).", "r²SCAN+rVV10 relaxation in VASP, 6 runs (100 atoms): 483 to 1,649 s each on 16 vCPUs (AMD EPYC).", "r²SCAN response to a field in VASP, 3 runs (100 atoms): 2,395 to 3,074 s each on 16 vCPUs (AMD EPYC).", "r²SCAN+rVV10 force constants in VASP, 3 runs (100 atoms): 571 to 719 s each on 16 vCPUs (AMD EPYC, Intel Xeon).", "r²SCAN+rVV10 elastic constants in VASP, 6 runs (100 atoms): 859 to 1,559 s each on 16 vCPUs (AMD EPYC, Intel Xeon).", "HSE06 levels in VASP, 4 runs (100 atoms): 207 to 353 s each on 16 vCPUs (AMD EPYC, Intel Xeon).", "r²SCAN optical spectrum in VASP, 4 runs (100 atoms): 537 to 723 s each on 16 vCPUs (AMD EPYC).", "r²SCAN response to a field in VASP, with no result: 138 s on 16 vCPUs (AMD EPYC)."]}